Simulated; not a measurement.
{"formula": "Sb2S3", "space_group": "Pnma", "property": "a dopant's or impurity's charge states, levels and formation energy", "of": {"defect": "B on Sb's site", "site": ["Sb", "4c", 0.029, 0.25, 0.1735]}, "series": ["Guests on Sb's site in Sb2S3 (Pnma)", "B on Sb's site in different crystals"], "results": {"r²SCAN+rVV10": {"method": {"name": "r²SCAN+rVV10 supercell at one k-point, searched from several starting structures in PBEsol, corrected for its size, and set against HSE06's band edges, with the energies of the states that are stable or nearly so from a larger supercell of 120 atoms at four k-points", "program": "VASP 6.6.1 for the supercells and the alignment of the band edges, and our DFT code for the host's permittivities, gap in HSE06 and competing phases, with our own scripts for the search, the relaxations and the size correction", "known_error": "As it's run here, against 16 measured levels of s and p elements on a site (12 in Si or Ge), this method was 0.09 eV off on average, or 7% of the gap (34% at worst), where guessing mid-gap is 31% off. That passed our mark. It gave no value for 2 more. The tests of the method as it's run here weren't blind: the calculation, and our rules for which values count, were refined after results on those cases had been seen, though nothing was fitted to them. Formation energies were checked only for 8 interstitial 3d metals in Si, and were 0.43 eV (16%) from measured ones on average, and mostly too low.", "formation_energies": "They are VASP's, all raised by 0.03 eV, which is our DFT code's difference from it on single points at a charge of 0, each with its own elements. That is because VASP's PAW files here are lighter."}, "values": {"host_band_gap_in_HSE06_eV": 1.83, "stable_charges": [0, -2], "further_charges_may_be_stable": true, "transition_levels": [{"charges": "0/-2", "above_valence_band_eV": 1.45, "below_conduction_band_eV": 0.38}], "formation_energy_with_fermi_level_at_valence_band_top_eV": {"0": 0.83, "-1": 2.6, "-2": 3.73}, "formation_energy_with_fermi_level_in_mid_gap_eV": 0.83, "growth_for_these_energies": {"favours_the_defect": "most", "chemical_potentials_from_elements_at_0_K_eV": {"B": -0.54, "Sb": -0.14}, "in_equilibrium_with": ["solid B₂S₃ from Alexandria"]}}, "bader_charges": {"method": "Bader's partition of r²SCAN+rVV10's density in our DFT code, on VASP's structures and spins, in units of e. They are usually much smaller than formal charges.", "by_the_cell's_charge": {"0": {"guest": 1.73, "atom_that_it_replaces": 1.28, "nearest_neighbours": [{"element": "S", "count": 3, "mean_charge": -1.05, "in_the_perfect_crystal": -0.85}]}, "−2": {"guest": 1.75, "atom_that_it_replaces": 1.28, "nearest_neighbours": [{"element": "S", "count": 3, "mean_charge": -1.06, "in_the_perfect_crystal": -0.85}]}}}, "second_code": {"method": "Our DFT code repeated the stable states in r²SCAN+rVV10 as single points on VASP's structures and spins, with its own PAW files and its own energies of the elements. It then searched each for a lower electronic state, with the spin free and the atoms held. The structures, the band edges, any change in a larger supercell and any hydrogen-like estimate are taken from the first calculation, so those aren't checked.", "levels_above_valence_band": {"(0/−2)": {"VASP_eV": 1.45, "dft_eV": 1.46, "difference_as_percent_of_the_gap": 0.4}}, "formation_energy_from_the_elements_in_mid_gap": {"VASP_eV": 0.4, "dft_eV": 0.43, "difference_as_percent": 7.8}, "search_by_charge": {"0": "It found no state more than 0.05 eV lower.", "−2": "It found no state more than 0.05 eV lower."}}}, "HSE06": {"method": {"name": "HSE06 supercell at one k-point, with the atoms relaxed from where r²SCAN+rVV10 left them after a search in PBEsol, and corrected for its size, with r²SCAN+rVV10's changes of energy in a larger supercell of 120 atoms at four k-points", "program": "Our DFT code, after the semilocal runs in VASP 6.6.1, with our own scripts for the search, the relaxations and the size correction", "known_error": "As it's run here, against 18 measured levels of s and p elements on a site (13 in Si or Ge), this method was 0.08 eV off on average, or 9% of the gap (36% at worst), and mostly too high, where guessing mid-gap is 32% off. That passed our mark. The tests of the method as it's run here weren't blind: the calculation, and our rules for which values count, were refined after results on those cases had been seen, though nothing was fitted to them."}, "values": {"host_band_gap_eV": 1.84, "stable_charges": [0, -2], "further_charges_may_be_stable": true, "transition_levels": [{"charges": "0/-2", "above_valence_band_eV": 1.42, "below_conduction_band_eV": 0.42}]}}, "DD-RSH-CAM": {"method": {"name": "DD-RSH-CAM supercell at one k-point, with the atoms relaxed from where r²SCAN+rVV10 left them after a search in PBEsol, and corrected for its size, with r²SCAN+rVV10's changes of energy in a larger supercell of 120 atoms at four k-points", "program": "Our DFT code, after the semilocal runs in VASP 6.6.1, with our own scripts for the search, the relaxations and the size correction", "known_error": "As it's run here, against 16 measured levels of s and p elements on a site (13 in Si or Ge), this method was 0.10 eV off on average, or 10% of the gap (42% at worst), and mostly too high, where guessing mid-gap is 31% off. That passed our mark. It gave no value for 2 more. The tests of the method as it's run here weren't blind: the calculation, and our rules for which values count, were refined after results on those cases had been seen, though nothing was fitted to them."}, "values": {"host_band_gap_eV": 1.81, "stable_charges": [0, -2], "further_charges_may_be_stable": true, "transition_levels": [{"charges": "0/-2", "above_valence_band_eV": 1.42, "below_conduction_band_eV": 0.4}]}}}, "agreement": "The functionals r²SCAN+rVV10, HSE06 and DD-RSH-CAM agree that this defect can turn negative (an acceptor level), and that it is stable at a charge of 0 and −2. A level counts here however deep it is, and needn't dope the crystal. Further charges may be stable in each. The one level that can be compared is (0/−2): r²SCAN+rVV10, HSE06 and DD-RSH-CAM put it 79%, 77% and 78% of the way up their gaps, and differ by 2% of the gap. These results aren't independent: the hybrids start from r²SCAN+rVV10's structures and spins, or from each other's, and try no other charge, and r²SCAN+rVV10 takes HSE06's band edges.", "formation_energy_from_the_elements_in_mid_gap": {"about": "The guest comes from its element at 0 K, and any atom that it replaces returns to its own, so no compound limits their chemical potentials. The Fermi level is in the middle of HSE06's gap, and each method has its own lowest charge there. The elements have r²SCAN's structures and magnetic orders in each method, but for weak moments and moves worth under 0.05 eV, and any change that r²SCAN found in a larger supercell is added in each. Unless it's noted otherwise, the r²SCAN and rev-vdW-DF2 values are VASP's, shifted by our DFT code's difference from it on single points in r²SCAN. The HSE06 value comes from the same code and supercells as its levels, with no dispersion forces. The rev-vdW-DF2 value comes from single points in VASP on r²SCAN's structures and spins, at each charge within 0.5 eV of the lowest in r²SCAN. HSE06's and rev-vdW-DF2's formation energies haven't been checked against measurements.", "r²SCAN+rVV10": {"program": "VASP, shifted towards our DFT code", "charge": 0, "energy_eV": 0.43}, "HSE06": {"program": "our DFT code", "charge": 0, "energy_eV": 0.3, "by_charge_with_fermi_level_at_valence_band_top_eV": {"0": 0.3, "−2": 3.13}}, "rev-vdW-DF2": {"program": "VASP, shifted towards our DFT code", "charge": 0, "energy_eV": 0.52}, "agreement": {"on_the_sign": "they agree", "spread_eV": 0.22, "spread_as_percent_of_the_mean_size": 53}}, "explaining_quantities": {"about": "These are for the first supercell, and the charges that came out stable, except those whose energy is only an estimate. Each functional relaxes from the last one's structure, and stops once it's predicted to gain under 8 meV more (16 in r²SCAN, after its first step), so distances may be a few hundredths of an Å off its own minimum, or still the last one's. One k-point can split bonds that should be equal, by as much as 6% for a soft centre in a narrow gap, and so a splitting of that size doesn't show a real distortion. A guest's move off its site may be false too. Orbitals are Kohn–Sham ones at the supercell's one k-point, which misses the band edges, and count from that functional's own valence-band top with no correction for the cell's charge, so they aren't transition levels. The nearest atoms needn't all be bonded.", "host_band_edges_on_r²SCAN+rVV10's_structure_with_the_mean_potentials_aligned": {"r²SCAN+rVV10": {"valence_band_top_eV": 0.0, "conduction_band_bottom_eV": 1.45}, "HSE06": {"valence_band_top_eV": -0.23, "conduction_band_bottom_eV": 1.6}}, "host_static_permittivity_in_r²SCAN_principal_values": [11.1, 76.5, 126.2], "r²SCAN+rVV10": {"moments_and_shares": "within VASP's atomic spheres", "nearest_atoms_of_the_replaced_atom_Å": {"S": [2.53, 2.54, 2.55, 3.11, 3.14, 3.16]}, "by_charge": {"0": {"nearest_atoms_Å": {"S": [1.82, 1.82, 1.83, 3.75, 3.77], "Sb": [3.34]}, "guest_off_its_site_Å": 1.17, "largest_move_of_a_host_atom_Å": 0.45, "the_cell's_moment_μB": 0, "highest_filled_orbital": {"eV": -0.14, "percent_on_the_guest": 0}, "lowest_empty_orbital": {"eV": 1.71, "percent_on_the_guest": 2}}, "-2": {"nearest_atoms_Å": {"S": [1.78, 1.82, 1.84, 3.43], "Sb": [3.14, 3.17]}, "guest_off_its_site_Å": 1.39, "largest_move_of_a_host_atom_Å": 1.19, "the_cell's_moment_μB": 0, "highest_filled_orbital": {"eV": 0.21, "percent_on_the_guest": 1}, "lowest_empty_orbital": {"eV": 1.81, "percent_on_the_guest": 1}}}}, "HSE06": {"moments_and_shares": "Hirshfeld's and Voronoi's, in our DFT code", "nearest_atoms_of_the_replaced_atom_Å": {"S": [2.51, 2.53, 2.53, 3.12]}, "by_charge": {"0": {"nearest_atoms_Å": {"S": [1.83, 1.83, 1.83], "Sb": [3.37]}, "guest_off_its_site_Å": 1.14, "largest_move_of_a_host_atom_Å": 0.45, "the_cell's_moment_μB": 0, "highest_filled_orbital": {"eV": -0.2, "percent_on_the_guest": 0}, "lowest_empty_orbital": {"eV": 2.14, "percent_on_the_guest": 2}}, "-2": {"nearest_atoms_Å": {"S": [1.78, 1.82, 1.83], "Sb": [3.11]}, "guest_off_its_site_Å": 1.39, "largest_move_of_a_host_atom_Å": 1.18, "the_cell's_moment_μB": 0, "highest_filled_orbital": {"eV": 0.16, "percent_on_the_guest": 1}, "lowest_empty_orbital": {"eV": 2.23, "percent_on_the_guest": 0}}}}, "DD-RSH-CAM": {"moments_and_shares": "Hirshfeld's and Voronoi's, in our DFT code", "nearest_atoms_of_the_replaced_atom_Å": {"S": [2.51, 2.53, 2.53, 3.12]}, "by_charge": {"0": {"nearest_atoms_Å": {"S": [1.83, 1.83, 1.83], "Sb": [3.36]}, "guest_off_its_site_Å": 1.14, "largest_move_of_a_host_atom_Å": 0.45, "the_cell's_moment_μB": 0, "highest_filled_orbital": {"eV": -0.2, "percent_on_the_guest": 0}, "lowest_empty_orbital": {"eV": 2.12, "percent_on_the_guest": 2}}, "-2": {"nearest_atoms_Å": {"S": [1.78, 1.82, 1.83], "Sb": [3.12]}, "guest_off_its_site_Å": 1.39, "largest_move_of_a_host_atom_Å": 1.19, "the_cell's_moment_μB": 0, "highest_filled_orbital": {"eV": 0.16, "percent_on_the_guest": 1}, "lowest_empty_orbital": {"eV": 2.21, "percent_on_the_guest": 0}}}}}, "structure": {"host": {"relaxed_in": "r²SCAN+rVV10", "relaxed_by": "our DFT code", "cell": {"a": 11.467, "b": 3.841, "c": 11.223}, "sites": [["Sb", "4c", 0.029, 0.25, 0.1735], ["Sb", "4c", 0.3524, 0.25, 0.9652], ["S", "4c", 0.0497, 0.25, 0.6223], ["S", "4c", 0.2047, 0.25, 0.3092], ["S", "4c", 0.3759, 0.25, 0.561]], "starting_structure": "a calculated one from the Materials Project"}, "defect_in_r²SCAN+rVV10": {"supercell_vectors_Å": [[0.0, 0.0, -11.223], [0.0, -11.467, 0.0], [-11.522, 0.0, 0.0]], "the_16_nearest_atoms_from_the_guest_by_charge_Å": {"0": [["S", 1.54, -0.24, 0.94], ["S", -1.55, -0.23, 0.94], ["S", -0.01, 0.82, -1.63], ["Sb", 0.01, 2.56, 2.15], ["S", 1.89, -2.1, -2.47], ["S", -1.94, -2.09, -2.47], ["Sb", 1.91, 0.16, -3.45], ["Sb", 3.77, -1.14, -0.31], ["Sb", -3.78, -1.13, -0.32], ["Sb", -1.98, 0.17, -3.47], ["S", -0.03, -3.09, 2.57], ["S", -1.92, 3.68, 0.33], ["S", 1.92, 3.68, 0.34], ["S", 3.76, 0.92, -1.71], ["S", -3.81, 0.93, -1.72], ["Sb", 1.82, -1.88, 3.72]], "-2": [["S", 1.11, 1.23, -0.65], ["S", -0.98, 0.27, 1.51], ["S", -0.4, -1.54, -0.92], ["Sb", -1.23, -0.17, -2.89], ["Sb", -2.99, -0.96, 0.45], ["S", -3.08, 0.99, -1.13], ["S", 3.05, 0.13, 1.98], ["Sb", 2.69, 0.3, -2.62], ["S", 2.81, -2.01, -1.85], ["Sb", 0.82, 2.75, 2.73], ["S", 0.83, -2.73, 2.87], ["S", -1.06, 3.85, 1.04], ["S", 0.81, -0.8, -4.54], ["Sb", -1.0, -1.7, 4.27], ["S", 0.85, -4.72, 0.23], ["S", 2.77, 3.83, 1.02]]}}}, "notes": {"on all the methods": ["Charges from 0 to −2 were calculated, in a supercell of 60 atoms whose images lie 11.2 Å apart. There, at one mean-value k-point, away from Γ, VASP relaxed 67 defect structures with PBEsol, and then, with r²SCAN+rVV10, the best at each charge that the defect held. A relaxation stops, often at its first step in the second functional, once it is predicted to gain under 4 meV more in the first or 8 meV in the second (16 after its first step), and that gain is counted. One that runs out of steps may have up to 50 meV left. The size correction (after Kumagai and Oba) uses a static permittivity of 11 to 126 by axis. Of the structures in PBEsol, 36 began from random distortions on the reported site, at charges of 0, −1 and −2, and one of these came to no usable end. Where PBEsol left other forms near the best there, the lowest few were relaxed in r²SCAN+rVV10 too. Last, four in PBEsol began from the best structure of a nearby charge. That stage found no clearly lower state that is counted. Each of two sites of Sb had its own search through the charges. The numbers here are for the site Sb1, on which the defect costs least in r²SCAN+rVV10, to within 0.05 eV, at a charge of 0.", "No run was made at a positive charge, since the search stops where PBEsol shows no level of the defect's own for more holes, so such a state isn't ruled out. No sure result came of the search for a distortion that traps a hole at a charge of −2, so a lower state at a charge of −1 may have been missed.", "The levels on the other site are only for information, and are from r²SCAN+rVV10's energies in the first supercell, counted from HSE06's valence-band top. On Sb2 it costs 0.06 eV more in mid-gap, and has (0/−2) at 1.51 eV.", "Only the nearest neighbours are listed, so longer bonds may be left out.", "An element's sites are numbered in the order in which the structure lists them.", "Every value leaves out spin–orbit coupling, which in r²SCAN+rVV10 narrows the host's gap by 0.06 eV (4%).", "The host was relaxed with its symmetry kept. On a coarser k-mesh that both codes took, VASP's gap with the supercell's PAW files differs from our DFT code's in HSE06 by −0.042 eV (−2.3%), and in DD-RSH-CAM by −0.082 eV (−4.5%). The conduction-band bottom is set by our DFT code's gap, so depths below it from VASP's cells would change by as much against VASP's own.", "DD-RSH-CAM's share of exact exchange comes from the electronic permittivity in r²SCAN, and wasn't made self-consistent. Fitted to the screening in the random-phase approximation on r²SCAN's bands, its inverse range is 1.24 Å⁻¹.", "The search can still miss a lower structure. In 91 settled defects of a random sample, twelve further random starting structures at each charge that they held lowered the least energy at some Fermi level by over 0.1 eV in 11, in r²SCAN's first supercell. The median of those falls was 0.4 eV (17% of the gap), and the largest 1.9 eV. Counting unstable charges too, 27 of 424 states fell by over 0.1 eV. This record's values include no such further random structures.", "To scale any error here, 0.1 eV is 5.5% of this crystal's gap in HSE06. The tests and other runs of ours that the methods' notes cite mostly used earlier builds of the programs."], "on r²SCAN+rVV10": ["Aligned by the mean electrostatic potential, HSE06's valence-band top lies 0.23 eV below r²SCAN+rVV10's, and its conduction-band bottom 0.15 eV above r²SCAN+rVV10's, whose gap is 1.45 eV with the supercell's settings. Unless it is said below, a deep level stays put while those edges move, so its depth changes by that edge's shift.", "With r²SCAN+rVV10, VASP also relaxed the states that are stable or nearly so in a larger supercell, of 120 atoms whose images lie 16.0 Å apart, and corrected them likewise. That changed their energies by −0.04 eV at 0, −0.02 eV at −1 and +0.13 eV at −2. In that cell they and the perfect crystal were last relaxed with four k-points in place of one, which by itself changed their energies by up to 0.01 eV. The results include those changes, while the structures and the relaxation that follows a capture are the first cell's. Any other charge takes the change of the nearest one that was repeated. Counting from the valence-band top, the first cell alone gave (0/−2) at 1.36 eV.", "The level (0/−2) takes more than one electron at once (negative U), and there the charge −1 lies 0.32 eV higher.", "At a charge of −2, it has 3 S at 1.78 to 1.84 Å, where Sb had 3 S at 2.54 Å (of which 1 S is now 3.64 Å away), and lies 1.4 Å off the site, and one S atom has moved 1.2 Å towards the defect's site. At a charge of 0, it has 3 S at 1.82 Å, where Sb had 3 S at 2.54 Å, and lies 1.2 Å off the site.", "At a charge of −2 the defect can capture a hole from the valence-band top, which frees 1.13 eV. Its luminescence isn't settled, since with the atoms held the charge of −1 didn't stay on the defect, so these numbers are only for information. The atoms then move, by 15.2 amu^½ Å in mass-weighted distance, and give 0.69 eV to phonons, so the emission peaks at 0.44 eV. Of that relaxation, 0.04 eV is the correction for the cell's size, mostly for the ions' polarisation beyond it. The motion and its forces are only those within the cell. Any error in HSE06's gap passes into these energies. So this capture's relaxation probably includes a step from one well to another, which one pair of parabolas doesn't describe, and no phonon energy, Huang–Rhys factor, barrier or width is given. This capture is at the level (−1/−2), 1.13 eV above the valence-band top and 0.70 eV below the conduction-band bottom. That isn't among the levels above, since the state at a charge of −1 misses being stable by 0.32 eV where it comes nearest. In that state, with one unpaired electron and 41% of the atoms' spin on one Sb, it has 3 S at 1.82 Å, where Sb had 3 S at 2.54 Å, and lies 1.3 Å off the site.", "The chemical potentials rest on energies at 0 K in r²SCAN+rVV10, by our DFT code, of the elements, the host and any competing phases, each relaxed within its symmetry and searched for lower magnetic states in small cells. Those phases were picked from lists of known and predicted crystals by earlier calculations and learned potentials' estimates, so one may have been missed. Unmeasured cells that seem to be only the host with a little of the guest weren't counted.", "The formation energy depends only on the difference between the two chemical potentials, and other pairs may give the same."], "on HSE06": ["Our DFT code then relaxed the perfect cell and three of the defect's structures in HSE06, on the same lattice but without dispersion forces. The perfect cell's atoms moved by up to 0.03 Å, which gained 0.14 eV, and the defect's structures were given the same moves beforehand. The valence-band top and the gap of 1.84 eV are HSE06's by our DFT code for the crystal's own cell, whose atoms were relaxed likewise, but on a k-mesh and with its symmetry kept. That widened the gap by 0.01 eV.", "At each structure's end our DFT code searched for a lower electronic state, with the net spin free. The atoms were held in that search, so it can miss a state that is lower only once they have moved. For the states that count it found none more than 0.03 eV lower.", "With r²SCAN+rVV10, VASP also relaxed the states that are stable or nearly so in a larger supercell, of 120 atoms whose images lie 16.0 Å apart, and corrected them likewise. That changed their energies by −0.04 eV at 0, −0.02 eV at −1 and +0.13 eV at −2. In that cell they and the perfect crystal were last relaxed with four k-points in place of one, which by itself changed their energies by up to 0.01 eV. HSE06 wasn't run in that cell, and its energies at those charges are given the same changes. Any other charge takes the change of the nearest one that was repeated.", "As the Fermi level rises through the gap, the defect's charge goes from 0 to −2. (0/−2) lies 1.42 eV above the valence-band top and 0.42 eV below the conduction-band bottom. It takes more than one electron at once (negative U), and there the charge −1 lies 0.39 eV higher. No positive state was found to be stable in the gap.", "Counting from the valence-band top, the study from r²SCAN+rVV10's energies, in HSE06's gap of 1.83 eV on r²SCAN's structure, has (0/−2) at 1.45 eV.", "At a charge of −2, it has 3 S at 1.78 to 1.83 Å, where Sb had 3 S at 2.50 to 2.53 Å (of which 1 S is now 3.68 Å away), and lies 1.4 Å off the site, and one S atom has moved 1.2 Å towards the defect's site. At a charge of 0, it has 3 S at 1.83 Å, where Sb had 3 S at 2.50 to 2.53 Å, and lies 1.1 Å off the site.", "The defect's own relaxation in HSE06 gained 0.02 eV at 0, 0.04 eV at −1 and 0.07 eV at −2.", "The following capture's numbers are only for information, and aren't settled, since one of its two states isn't counted as stable. At a charge of −2 the defect can capture a hole from the valence-band top, which frees 1.02 eV. The atoms then move, by 16.1 amu^½ Å in mass-weighted distance, and give 0.75 eV to phonons, so the emission peaks at 0.28 eV. Of that relaxation, 0.04 eV is the correction for the cell's size, mostly for the ions' polarisation beyond it. The motion and its forces are only those within the cell. Any error in HSE06's gap passes into these energies. So this capture's relaxation probably includes a step from one well to another, which one pair of parabolas doesn't describe, and no phonon energy, Huang–Rhys factor, barrier or width is given. This capture is at the level (−1/−2), 1.02 eV above the valence-band top and 0.81 eV below the conduction-band bottom. That isn't among the levels above, since the state at a charge of −1 misses being stable by 0.39 eV where it comes nearest. In that state, with one unpaired electron and 46% of the atoms' spin on one Sb, it has 3 S at 1.80 to 1.83 Å, where Sb had 3 S at 2.50 to 2.53 Å, and lies 1.3 Å off the site."], "on DD-RSH-CAM": ["Our DFT code then relaxed the perfect cell and three of the defect's structures in DD-RSH-CAM, on the same lattice but without dispersion forces. The perfect cell's atoms moved by up to 0.03 Å, which gained 0.10 eV, and the defect's structures were given the same moves beforehand. The valence-band top and the gap of 1.81 eV are DD-RSH-CAM's by our DFT code for the crystal's own cell, whose atoms were relaxed likewise, but on a k-mesh and with its symmetry kept. That widened the gap by 0.01 eV. DD-RSH-CAM's share of exact exchange falls from 100% at short range to 9% at long range, which is the inverse of the crystal's electronic permittivity, and is half way between at 0.4 Å.", "At each structure's end our DFT code searched for a lower electronic state, with the net spin free. The atoms were held in that search, so it can miss a state that is lower only once they have moved. For the states that count it found none more than 0.03 eV lower.", "With r²SCAN+rVV10, VASP also relaxed the states that are stable or nearly so in a larger supercell, of 120 atoms whose images lie 16.0 Å apart, and corrected them likewise. That changed their energies by −0.04 eV at 0, −0.02 eV at −1 and +0.13 eV at −2. In that cell they and the perfect crystal were last relaxed with four k-points in place of one, which by itself changed their energies by up to 0.01 eV. DD-RSH-CAM wasn't run in that cell, and its energies at those charges are given the same changes. Any other charge takes the change of the nearest one that was repeated.", "As the Fermi level rises through the gap, the defect's charge goes from 0 to −2. (0/−2) lies 1.42 eV above the valence-band top and 0.40 eV below the conduction-band bottom. It takes more than one electron at once (negative U), and there the charge −1 lies 0.37 eV higher. No positive state was found to be stable in the gap.", "Counting from the valence-band top, the study from r²SCAN+rVV10's energies, in HSE06's gap of 1.8 eV, has (0/−2) at 1.45 eV. That puts (0/−2) 0.38 eV below HSE06's conduction-band bottom.", "At a charge of −2, it has 3 S at 1.78 to 1.83 Å, where Sb had 3 S at 2.50 to 2.53 Å (of which 1 S is now 3.67 Å away), and lies 1.4 Å off the site, and one S atom has moved 1.2 Å towards the defect's site. At a charge of 0, it has 3 S at 1.83 Å, where Sb had 3 S at 2.50 to 2.53 Å, and lies 1.1 Å off the site.", "The defect's own relaxation in DD-RSH-CAM gained 0.02 eV at 0, 0.03 eV at −1 and 0.06 eV at −2.", "The following capture's numbers are only for information, and aren't settled, since one of its two states isn't counted as stable. At a charge of −2 the defect can capture a hole from the valence-band top, which frees 1.05 eV. The atoms then move, by 15.9 amu^½ Å in mass-weighted distance, and give 0.73 eV to phonons, so the emission peaks at 0.32 eV. Of that relaxation, 0.04 eV is the correction for the cell's size, mostly for the ions' polarisation beyond it. The motion and its forces are only those within the cell. Any error in DD-RSH-CAM's gap passes into these energies. So this capture's relaxation probably includes a step from one well to another, which one pair of parabolas doesn't describe, and no phonon energy, Huang–Rhys factor, barrier or width is given. This capture is at the level (−1/−2), 1.05 eV above the valence-band top and 0.76 eV below the conduction-band bottom. That isn't among the levels above, since the state at a charge of −1 misses being stable by 0.37 eV where it comes nearest. In that state, with one unpaired electron and 42% of the atoms' spin on one Sb, it has 3 S at 1.80 to 1.83 Å, where Sb had 3 S at 2.50 to 2.53 Å, and lies 1.3 Å off the site."]}, "run_times": ["HSE06 single point, with a search for lower states, in our DFT code, 2 runs (60 atoms): 433 to 591 s each on 8 vCPUs (Intel Xeon).", "HSE06 relaxation, with a search for lower states, in our DFT code, 4 runs (60 atoms): 150 to 617 s each on 8 vCPUs (AMD EPYC, Intel Xeon).", "HSE06 band edges of the host in our DFT code, 2 runs (20 atoms): 21 to 49 s each on 16 vCPUs (AMD EPYC, Intel Xeon).", "HSE06 relaxation of the host's own cell in our DFT code (20 atoms): 162 s on 8 vCPUs (Intel Xeon).", "DD-RSH-CAM single point, with a search for lower states, in our DFT code, 2 runs (60 atoms): 259 to 1,652 s each on 8 vCPUs (AMD EPYC, Intel Xeon).", "DD-RSH-CAM relaxation, with a search for lower states, in our DFT code, 4 runs (60 atoms): 231 to 776 s each on 8 vCPUs (Intel Xeon).", "DD-RSH-CAM band edges of the host in our DFT code, 2 runs (20 atoms): 25 to 55 s each on 16 vCPUs (AMD EPYC, Intel Xeon).", "DD-RSH-CAM relaxation of the host's own cell in our DFT code (20 atoms): 129 s on 8 vCPUs (AMD EPYC).", "HSE06 single point of a reference in our DFT code, 2 runs (2 to 12 atoms): 18 s each on 8 vCPUs (AMD EPYC).", "r²SCAN+rVV10 single point, with a search for lower states, in our DFT code, 3 runs (60 atoms): 132 to 142 s each on 8 vCPUs (Intel Xeon).", "r²SCAN+rVV10 single point of a reference in our DFT code, 2 runs (2 to 12 atoms): 3 to 6 s each on 8 vCPUs (AMD EPYC, Intel Xeon)."]}